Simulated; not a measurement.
{"formula": "La4ZnSi", "space_group": "F-43m", "property": "electric field gradients and quadrupole couplings", "method": {"name": "r²SCAN", "program": "dft", "known_error": "In our tests on 74 crystals, none a known magnet or with a U, 83 quadrupole couplings lay typically 10% from the measured ones, but small ones can be far off, and in four salts with nearly degenerate d orbitals Fe's Mössbauer splittings were mostly 1.6 to 3 times too large."}, "notes": ["The gradients are for atoms at rest. Vzz is the tensor's principal value of largest size. A coupling is the size of eQVzz/h, for the isotope's tabulated quadrupole moment Q (Stone, IAEA, INDC(NDS)-0833, 2021). A site's number counts its element's sites in the structure's order.", "The gradients are those of the magnetic state, whose order, uneven filling of the orbitals or slight distortion can give a site a gradient or an asymmetry that the structure's symmetry forbids. Where it makes a site's atoms differ, the largest is given. An NQR line leaves out the hyperfine field of that order, which would split it."], "caution": "Some of these results are doubtful; see the notes after them.", "values": {"sites": {"La1": {"Vzz_1e21_V_per_m2": -10.5, "asymmetry": 0.0, "Vzz_axis": "along ⟨111⟩", "isotope": "139La", "quadrupole_coupling_size_MHz": 52.2, "highest_NQR_line_MHz": 11.2}, "La2": {"Vzz_1e21_V_per_m2": 2.8, "asymmetry": 0.84, "Vzz_axis": "along ⟨110⟩", "isotope": "139La", "quadrupole_coupling_size_MHz": 13.9, "highest_NQR_line_MHz": 2.76}, "La3": {"Vzz_1e21_V_per_m2": -12.6, "asymmetry": 0.34, "Vzz_axis": "along ⟨110⟩", "isotope": "139La", "quadrupole_coupling_size_MHz": 62.7, "highest_NQR_line_MHz": 13.3}, "Zn": {"Vzz_1e21_V_per_m2": 2.86, "asymmetry": 0.0, "isotope": "67Zn", "quadrupole_coupling_size_MHz": 8.43, "highest_NQR_line_MHz": 2.53}, "Si": {"Vzz_1e21_V_per_m2": -1.78, "asymmetry": 0.0}}}, "structure": {"cell": {"a": 14.35}, "sites": [["La", "16e", 0.1138, 0.1138, 0.1138], ["La", "24f", 0.3108, 0, 0], ["La", "24g", 0.5591, 0.25, 0.25], ["Zn", "16e", 0.3344, 0.3344, 0.3344], ["Si", "16e", 0.8956, 0.8956, 0.8956]], "relaxed_in": "r²SCAN", "starting_structure": "a calculated one from the Alexandria database"}, "ground_state": {"method": "r²SCAN", "program": "dft", "energy_above_hull_meV_per_atom": 106, "magnetic_order": "ferromagnetic", "kind_of_order_is_decided_in_this_method": false}, "notes_on_the_results": {"notes": ["At Zn and Si, a coarser mesh of k-points may change the gradient by up to a quarter, or by 0.04 × 10²¹ V/m² where it is small.", "Where the asymmetry is near 1, Vzz's sign and axis say little.", "The remaining notes are on the crystal's structure and ground state.", "The magnetic order is undecided, since the lowest states are too close to rank with confidence. DFT often gives a metal weak moments that the real one lacks, so this one's may not be real."]}, "run_times": {"this_property": ["r²SCAN single point with electric field gradients, 2 runs (24 atoms, spin-polarised): 1.7 min (5×5×5 k-mesh) and 3.9 min (7×7×7 k-mesh) on 16 vCPUs (Intel Xeon)."]}}